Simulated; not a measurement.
{"formula": "Ba8RhN2", "space_group": "C2/m", "property": "orbital make-up of the electronic states", "method": {"name": "r²SCAN+rVV10, with Löwdin's projections of the states", "program": "our DFT code", "known_error": "In our tests on 61 crystals, our DFT code and VASP agreed within 0.05 eV on a centre and 1 point on a share nine times in ten, but another choice of orbitals often changes a share by 10 to 60% of itself, and typically moves a centre by 0.1 eV, or by 0.3 for an early metal's d and 0.7 for a metal's p."}, "notes": ["Our DFT code projects the states on free atoms' orbitals, made orthogonal by Löwdin's method, and our own script averages over energy, so counts and shares are approximate.", "A shell's centre is the mean energy of the middle 80% of its filled states, over all its element's atoms, and its marks are the means around their 10% and 90% points. Its count includes its share of the bonds, so a formally empty shell has one too.", "What a shell has below the lowest energy that is counted, as in the 2s bands of N, O and F, is left out, so its count can be short.", "Energies are from the Fermi level, and states are counted down to −12 eV, or −17 for Ba 5p. A shell may have gaps between its marks, so its centre is a mean and needn't be a level. Weight in a distant band can pull a mark far out, and the centre too.", "Densities of states are of both spins, and are converged to about 5%, except beside narrow peaks and in dips. Those at the Fermi level are averaged over about 0.1 eV, so beside a steep edge they take in its tail.", "The rest of the states lies in shells that aren't named, such as most elements' outer s, or in no orbital, as between the atoms. Most metals' empty p shells aren't projected on, so their neighbours' counts and shares take in part of that weight.", "The empty d shell of Ba is projected on for the shares, and not for the counts.", "The d shell of Ba is wide enough to take in part of the neighbours' states, so its weight at the Fermi level can be too high.", "These states are calculated without spin–orbit coupling, which would split Ba 5p.", "The remaining notes are on the crystal's structure and ground state.", "r²SCAN+rVV10 can give a metal moments that are too large, or that the real one lacks, and can choose the wrong order."], "caution": "The crystal's structure or ground state is in some doubt; see the notes after the results.", "structure": {"cell": {"a": 14.226, "b": 10.661, "c": 7.115, "beta": 90.07}, "sites": [["Ba", "4i", 0.1795, 0, 0.2746], ["Ba", "4i", 0.3617, 0, 0.7207], ["Ba", "8j", 0.1083, 0.1804, 0.7638], ["Rh", "2a", 0, 0, 0], ["N", "4i", 0.1988, 0, 0.6231]], "relaxed_in": "r²SCAN+rVV10", "starting_structure": "a calculated one from the Alexandria database"}, "values": {"filled_shells": {"Ba 5p": {"electrons_per_atom": 6.0, "centre_eV": -13.96, "lower_mark_eV": -14.5, "upper_mark_eV": -13.2}, "Rh 4d": {"electrons_per_atom": 9.1, "centre_eV": -1.68, "lower_mark_eV": -2.0, "upper_mark_eV": -1.4}, "N 2p": {"electrons_per_atom": 4.7, "centre_eV": -1.94, "lower_mark_eV": -2.2, "upper_mark_eV": -1.4}}, "states_at_the_fermi_level_per_eV_per_atom": 0.46, "mean_states_per_eV_per_atom_in_ranges_from_the_fermi_level": {"−1.5 to 0 eV": 0.6, "−0.3 to 0 eV": 0.55, "0 to 0.3 eV": 0.49, "0 to 1.5 eV": 1.03}, "shares_at_the_fermi_level_percent": {"Ba 5d": 60, "N 2p": 4, "Rh 4d": 2, "the rest": 34}, "states_at_the_fermi_level_per_eV_per_atom_of_its_element": {"Ba 5d": 0.38, "Rh 4d": 0.083, "N 2p": 0.11}}, "ground_state": {"method": "r²SCAN+rVV10", "program": "our DFT code", "energy_above_hull_meV_per_atom": 75, "magnetic_order": "ferromagnetic"}, "notes_on_the_results": {"notes": ["Within 1.5 eV of the Fermi level the density of states, per eV and atom and averaged over about 0.1 eV, is highest (1.53) at +1.30 eV. Within 1.5 eV of the Fermi level it is lowest (0.38) at −1.05 eV.", "The remaining notes are on the crystal's structure and ground state.", "A distortion to a lower symmetry shifts atoms by up to 0.05 Å, which is averaged out in the structure that is given."]}, "run_times": {"this_property": ["Our DFT code, r²SCAN+rVV10 single point with density of states, 2 runs (11 atoms, 80 k-points, 576-point k-mesh for the density of states, spin-polarised): 10 to 12 min each on 16 vCPUs (AMD EPYC).", "Of these, the runs added for the analysis of the shells (methods run: r²SCAN+rVV10) used 2.8 vCPU-hours.", "Of these, the runs added for the analysis of the Fermi level (methods run: r²SCAN+rVV10) used 3.1 vCPU-hours.", "A calculation may also rest on runs that weren't added for it."]}}